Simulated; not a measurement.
{"formula": "In2GaAlS6", "space_group": "C2/c", "property": "orbital make-up of the electronic states", "method": {"name": "r²SCAN, with Löwdin's projections of the states", "program": "our DFT code", "known_error": "In our tests on 61 crystals, our DFT code and VASP agreed within 0.05 eV on a centre and 1 point on a share nine times in ten, but another choice of orbitals often changes a share by 10 to 60% of itself, and typically moves a centre by 0.1 eV, or by 0.3 for an early metal's d and 0.7 for a metal's p."}, "notes": ["Our DFT code projects the states on free atoms' orbitals, made orthogonal by Löwdin's method, and our own script averages over energy, so counts and shares are approximate.", "A shell's centre is the mean energy of the middle 80% of its filled states, over all its element's atoms, and its marks are the means around their 10% and 90% points. Its count includes its share of the bonds, so a formally empty shell has one too.", "Energies are from the valence-band top, and states are counted down to −17 eV. A shell may have gaps between its marks, so its centre is a mean and needn't be a level. Weight in a distant band can pull a mark far out, and the centre too.", "The shares of the highest filled and the lowest empty state are means over any states that are degenerate with them. Those within 0.3 eV can differ, since a flatter band nearby can outweigh that state.", "The rest of the states lies in shells that aren't named, such as most elements' outer s, or in no orbital, as between the atoms.", "These states are calculated without spin–orbit coupling, which would split In 5p.", "The remaining notes are on the crystal's structure and ground state.", "The gap in r²SCAN is typically 20 to 30% too narrow, by our tests."], "structure": {"cell": {"a": 11.557, "b": 15.7, "c": 5.907, "beta": 120.49}, "sites": [["In", "8f", 0.1293, 0.0845, 0.0802], ["Ga", "4e", 0, 0.3202, 0.25], ["Al", "4e", 0, 0.6745, 0.25], ["S", "8f", 0.1105, 0.4083, 0.6078], ["S", "8f", 0.1298, 0.0774, 0.6438], ["S", "8f", 0.131, 0.2515, 0.1239]], "relaxed_in": "r²SCAN", "starting_structure": "a calculated one from the Alexandria database"}, "values": {"filled_shells": {"In 5s": {"electrons_per_atom": 0.9, "centre_eV": -5.74, "lower_mark_eV": -12.2, "upper_mark_eV": -3.3}, "In 5p": {"electrons_per_atom": 1.5, "centre_eV": null, "lower_mark_eV": null, "upper_mark_eV": -1.5}, "Ga 4s": {"electrons_per_atom": 0.9, "centre_eV": -7.36, "lower_mark_eV": -13.4, "upper_mark_eV": -4.0}, "Ga 4p": {"electrons_per_atom": 1.6, "centre_eV": null, "lower_mark_eV": null, "upper_mark_eV": -1.8}, "Al 3p": {"electrons_per_atom": 1.5, "centre_eV": null, "lower_mark_eV": null, "upper_mark_eV": -1.9}, "S 3p": {"electrons_per_atom": 4.6, "centre_eV": -2.21, "lower_mark_eV": -5.0, "upper_mark_eV": -0.5}}, "shares_within_0.3_eV_of_the_valence_band_top_percent": {"S 3p": 96, "In 5p": 1, "the rest": 3}, "shares_within_0.3_eV_of_the_conduction_band_bottom_percent": {"In 5s": 41, "S 3p": 28, "Al 3p": 7, "Ga 4p": 6, "In 5p": 4, "Ga 4s": 1, "the rest": 14}, "shares_of_the_highest_filled_state_percent": {"S 3p": 98, "the rest": 2}, "shares_of_the_lowest_empty_state_percent": {"In 5s": 47, "S 3p": 18, "Al 3p": 3, "Ga 4s": 3, "Ga 4p": 3, "In 5p": 2, "the rest": 23}}, "ground_state": {"method": "r²SCAN", "program": "our DFT code", "energy_above_hull_meV_per_atom": 56, "magnetic_order": "none"}, "notes_on_the_results": {"notes": ["Part of In 5p lies far down, among the s bands, which pull its lower mark down to −12.6 eV, and can pull its centre too, which comes out at −5.65 eV, so neither is given as a value.", "Part of Ga 4p lies far down, among the s bands, which pull its lower mark down to −12.7 eV, and can pull its centre too, which comes out at −6.05 eV, so neither is given as a value.", "Part of Al 3p lies far down, among the s bands, which pull its lower mark down to −12.9 eV, and can pull its centre too, which comes out at −6.46 eV, so neither is given as a value."]}, "run_times": {"this_property": ["Our DFT code, r²SCAN single point with density of states (20 atoms, 45 k-points, 539-point k-mesh for the density of states): 30 s on 16 vCPUs (AMD EPYC)."]}}